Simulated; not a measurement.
{"formula": "Ba3As2S8", "space_group": "P-3m1", "property": "relaxed structure and formation energy", "method": {"name": "r²SCAN+rVV10", "program": "dft"}, "notes": ["A learned potential took the relaxation's first steps, and DFT finished it. No distortion of lower symmetry was looked for, except any that an order of spins or orbitals brings, so the crystal may be unstable against one.", "The hull is built from a list of measured and predicted phases of these elements, in the same method. Most of those were relaxed by a learned potential and then loosely by DFT, which in a few left the potential's cell as it was.", "A label such as Ba1 counts that element's sites, in the structure's order.", "The formation energy is relative to bcc Ba, grey As and orthorhombic S₈.", "The gap in r²SCAN+rVV10 is typically 20 to 30% too narrow, by our tests."], "structure": {"cell": {"a": 6.722, "c": 8.786}, "sites": [["Ba", "1a", 0, 0, 0], ["Ba", "2d", "1/3", "2/3", 0.3755], ["As", "2d", "1/3", "2/3", 0.7875], ["S", "2d", "1/3", "2/3", 0.0301], ["S", "6i", 0.1632, 0.8368, 0.6894]], "relaxed_in": "r²SCAN+rVV10", "before_relaxation": {"source": "a guess, made by putting other elements into another crystal's structure, and relaxing or resizing it with learned potentials", "space_group": "P-3m1", "cell": {"a": 6.794, "c": 8.846}, "sites": [["Ba", "1a", 0, 0, 0], ["Ba", "2d", "1/3", "2/3", 0.3765], ["As", "2d", "1/3", "2/3", 0.7903], ["S", "2d", "1/3", "2/3", 0.0314], ["S", "6i", 0.1648, 0.8352, 0.6921]]}}, "values": {"formation_energy_eV_per_atom": -1.317, "energy_above_hull_meV_per_atom": 16, "cohesive_energy_eV_per_atom": 4.19, "band_gap_eV": 1.45, "gap_is_direct": true, "least_direct_gap_eV": 1.45, "density_g_per_cm3": 3.95, "volume_Å3_per_atom": 26.45, "magnetic_order": "none", "dimensions_of_bonding": 3, "is_polar": false, "nearest_neighbours_Å": {"As–S": 2.13, "Ba–S": 3.03}, "neighbours": {"Ba1": "12 S (6 at 3.33 and 6 at 3.89 Å) [distorted BaS₁₂ icosahedron]", "Ba2": "10 S (1 at 3.03, 3 at 3.40 and 6 at 3.41 Å)", "As": "4 S (1 at 2.13 and 3 at 2.16 Å) [AsS₄ tetrahedron, angles 105 to 114°]", "S1": "1 As at 2.13 Å and 4 Ba (1 at 3.03 and 3 at 3.89 Å)", "S2": "1 As at 2.16 Å and 4 Ba (1 at 3.33, 1 at 3.40 and 2 at 3.41 Å)"}, "shortest_distances_of_other_pairs_Å": {"Ba–As": 3.62}, "lowest_mixture_of_other_formulas": [{"formula": "Ba2As2S5", "space_group": "Pca2_1", "share_of_atoms": 0.692, "formation_energy_eV_per_atom": -1.307, "structure_is_from": "the Materials Project"}, {"formula": "BaS3", "space_group": "P-42_1m", "share_of_atoms": 0.308, "formation_energy_eV_per_atom": -1.321, "structure_is_from": "the Materials Project"}], "energy_above_that_mixture_meV_per_atom": -6}, "notes_on_the_results": {"notes": ["Through its 12 S, Ba1 shares faces with 6 Ba, edges with 6 Ba and 6 As, and corners with 6 Ba. Through its 10 S, Ba2 shares faces with 6 Ba and 1 As, edges with 3 As, and corners with 9 Ba and 1 As. Through its 4 S, As shares a face with 1 Ba, edges with 6 Ba, and a corner with 1 Ba.", "The crystal lies 16 meV per atom above another structure of this formula, one built by analogy with a form of Ba₃P₂S₈, in space group P2_1/c. That structure has a formation energy of −1.333 eV per atom and 26.8 Å³ per atom, and is listed with 52 atoms in its primitive cell. On its own mesh of k-points, that structure's gap is 1.9 eV in r²SCAN+rVV10.", "The relaxed crystal is itself among the listed phases, one built by analogy with a form of Ba₃P₂S₈.", "No moments survive from a start with parallel spins.", "The band gap is direct, at A. The valence bands are as high at Γ, to within 0.01 eV."], "on_the_method": {"known_error": "On compounds with a large volume per atom in our tests, it missed measured formation enthalpies by 0.06 eV per atom and volumes by 1.7% on average. Its competing phases and elements may have used any of our builds. Put on one zero, their energies agreed within 0.13 meV per atom in nine of ten, but about one magnetic run in fifty ended in another state."}}, "run_times": {"relaxation_and_ground_state": ["The learned potential PET-MAD, first guess at the structure, which DFT may not use (13 atoms): 13 s on 4 vCPUs (AMD EPYC).", "r²SCAN+rVV10 single point, 2 runs (13 atoms): 25 s (144 k-points) and 28 s (36 k-points, spin-polarised) on 4 vCPUs (Intel Xeon).", "r²SCAN+rVV10 relaxation (13 atoms, 36 k-points, 5 steps): 24 s on 4 vCPUs (Intel Xeon).", "r²SCAN+rVV10 single point with band energies, 2 runs (13 atoms, 36 k-points): 16 s (bands at 6 k-points) and 20 s (bands at 24 k-points) on 4 vCPUs (Intel Xeon).", "Together these used 8.4 vCPU-minutes."]}}